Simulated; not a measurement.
{"series": "Loss of tBu from MCp2(tBu) as a radical, in the gas", "what_changes": "the central atom, M", "about": "These values are gathered from the members' own records, and the series may have further members that aren't given here. A pair of members is compared in the methods that have both. The methods disagree on it if two put it in opposite orders, each by more than any stated margin, and it's otherwise too close to tell if one is within that margin. Signs are counted likewise. A percentage is null where the mean size is within the margin. Agreement between methods doesn't show that they're right.", "quantities": [{"quantity": "the reaction's enthalpy at 298 K, in kJ/mol", "methods_and_checks": ["Single points, in Gaussian bases, on PBE0-D3(BJ) structures, with shared vibrational and spin–orbit terms. CCSD(T) is in a triple-zeta basis, with MP2's correction to quadruple zeta. A member may never have been made. The check that follows covers only the members that are marked as within it. On 30 measured transition metals' bond enthalpies (nearly all to F, Cl or methyl, and none of them to Zr or Hf), ωB97M-V is off by a mean of 18 kJ/mol (4.8%), and passes the marks that were set beforehand."], "members": [{"member": "ScCp2(tBu)", "ωB97M-V": 199.8, "PBE0-D3(BJ)": 184.2, "r²SCAN-D4": 182.9, "ωB97M(2)": 217.5, "CCSD(T)": 222.4}, {"member": "YCp2(tBu)", "note": "The DFT code warned of YCp2 in CCSD(T) (large singles), so that method's value is less sure.", "ωB97M-V": 248.4, "PBE0-D3(BJ)": 223.7, "r²SCAN-D4": 215.9, "ωB97M(2)": 240.5, "CCSD(T)": 249.2}, {"member": "LaCp2(tBu)", "note": "CCSD(T) is unsure for LaCp2, whose T1 diagnostic is 0.070.", "ωB97M-V": 239.1, "PBE0-D3(BJ)": 211.7, "r²SCAN-D4": 202.7, "ωB97M(2)": 232.5, "CCSD(T)": 241.1}], "agreement": {"margin": 4.0, "all methods": {"on_each_member's_sign": {"agree": 3, "disagree": 0}, "on_each_pair's_order": {"agree": 3, "disagree": 0}}, "PBE0-D3(BJ) against ωB97M-V": {"on_each_member's_sign": {"agree": 3, "disagree": 0}, "on_each_pair's_order": {"agree": 3, "disagree": 0}, "mean_difference": -22.6, "mean_absolute_difference_as_percent_of_the_mean_size": 9.9, "mean_absolute_difference_in_changes_between_members_as_percent_of_their_mean_size": 24.3}, "r²SCAN-D4 against ωB97M-V": {"on_each_member's_sign": {"agree": 3, "disagree": 0}, "on_each_pair's_order": {"agree": 3, "disagree": 0}, "mean_difference": -28.6, "mean_absolute_difference_as_percent_of_the_mean_size": 12.5, "mean_absolute_difference_in_changes_between_members_as_percent_of_their_mean_size": 40.1}, "ωB97M(2) against ωB97M-V": {"on_each_member's_sign": {"agree": 3, "disagree": 0}, "on_each_pair's_order": {"agree": 3, "disagree": 0}, "mean_difference": 1.07, "mean_absolute_difference_as_percent_of_the_mean_size": 4.7, "mean_absolute_difference_in_changes_between_members_as_percent_of_their_mean_size": 52.7}, "CCSD(T) against ωB97M-V": {"on_each_member's_sign": {"agree": 3, "disagree": 0}, "on_each_pair's_order": {"agree": 3, "disagree": 0}, "mean_difference": 8.47, "mean_absolute_difference_as_percent_of_the_mean_size": 3.7, "mean_absolute_difference_in_changes_between_members_as_percent_of_their_mean_size": 44.9}}}, {"quantity": "the length of the bond that breaks, in Å", "methods_and_checks": ["Relaxed in PBE0-D3(BJ), in the DFT code. On 33 measured gas-phase bond lengths, PBE0-D3(BJ) is off by a mean of 0.009 Å (0.5%), and passes the marks that were set beforehand."], "members": [{"member": "ScCp2(tBu)", "PBE0-D3(BJ)": 2.263}, {"member": "YCp2(tBu)", "PBE0-D3(BJ)": 2.396}, {"member": "LaCp2(tBu)", "PBE0-D3(BJ)": 2.483}]}]}